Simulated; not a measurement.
{"formula": "Fe2InO4", "space_group": "Cm", "property": "magnetic ground state among collinear orders", "method": {"name": "r²SCAN+U (U = 2.5 eV on Fe)", "program": "dft", "known_error": "On oxides and halides with a U in our tests, it told rightly whether a magnet has a net moment or is an antiferromagnet in 158 of 184, missed measured ordered moments by 0.3 μB on average, and gave an order to 10 of 11 that really have none. Its competing phases and elements may have used any of our builds. Put on one zero, their energies agreed within 0.13 meV per atom in nine of ten, but about one magnetic run in fifty ended in another state."}, "notes": ["The moments are spins alone, and a site's is that within a sphere whose radius is about 0.4 of its atom's shortest bond.", "A label such as Fe1 counts that element's sites, in the structure's order.", "In our tests on oxides, the gap in r²SCAN with a U missed measured ones by 0.5 eV on average, and was about as often too wide as too narrow.", "With a U, an order of the d orbitals can distort a crystal far more than it really does."], "caution": "Some of these results are doubtful; see the notes after them.", "structure": {"cell": {"a": 10.662, "b": 6.124, "c": 6.237, "beta": 125.6}, "sites": [["Fe", "2a", 0, 0, 0], ["Fe", "2a", 0.001, 0, 0.4906], ["Fe", "4b", 0.2479, 0.2623, 0.4939], ["In", "2a", 0.366, 0, 0.1043], ["In", "2a", 0.6183, 0, 0.8717], ["O", "2a", 0.235, 0, 0.2507], ["O", "2a", 0.2352, 0, 0.6994], ["O", "2a", 0.7611, 0, 0.7471], ["O", "2a", 0.7643, 0, 0.2762], ["O", "4b", 0.0133, 0.2345, 0.2418], ["O", "4b", 0.4838, 0.2756, 0.7418]], "relaxed_in": "r²SCAN+U (U = 2.5 eV on Fe)", "starting_structure": "a guess, made by putting other elements into a known structure and scaling its cell"}, "values": {"magnetic_order": "antiferromagnetic", "kind_of_order_is_decided_in_this_method": true, "net_moment_μB_per_formula_unit": 0.0, "site_moments_μB": {"Fe1": [4.01, -4.01], "Fe3": [3.78, -3.78], "Fe2": [3.45, -3.45], "O4": [0.16, -0.16], "O2": [0.05, -0.05], "O5": [0.06, -0.06], "O6": [0.17, -0.17], "O3": [0.19, -0.19]}, "list_of_orders": [{"order": "the ground state's order (spins opposed in 2/5 of the Fe–Fe pairs at 3.08 Å and none at 3.12 Å)", "energy_meV_per_magnetic_atom": -8.4}, {"order": "spins opposed in 1/5 of the Fe–Fe pairs at 3.08 Å and half at 3.12 Å", "energy_meV_per_magnetic_atom": -2.6}, {"order": "spins opposed in 3/5 of the Fe–Fe pairs at 3.08 Å and half at 3.12 Å", "energy_meV_per_magnetic_atom": -1.7}, {"order": "spins opposed in 2/5 of the Fe–Fe pairs at 3.08 Å and all at 3.12 Å", "energy_meV_per_magnetic_atom": -0.4}, {"order": "parallel spins", "energy_meV_per_magnetic_atom": 0}]}, "ground_state": {"method": "r²SCAN+U", "program": "dft", "energy_above_hull_meV_per_atom": 61}, "notes_on_the_results": {"notes": ["By their coarse meshes of k-points, the list's energies can be several meV off.", "The crystal's relaxation began in space group Fd-3m with 14 atoms in the primitive cell, and didn't keep that symmetry.", "Started from a learned potential's guess instead, DFT relaxes the crystal into another form, with space group C2/c and 11.87 Å³ per atom, which is 5 meV per atom lower. That form is antiferromagnetic, with moments of up to 4.00 μB within atomic spheres.", "Another structure of this formula, one from the Materials Project in space group C2/m, lies 12 meV per atom below the crystal.", "The lowest calculated mixture of competing phases rests on the fitted energy of Fe, with which that metal's compounds are usually off by 0.1 eV for each of its atoms, and seldom by over 0.3. Alloys and other metal-rich compounds of Fe are left out in r²SCAN+U, and one of them might lower the mixture.", "Spins are parallel out to 3.05 Å, and opposed in half of the Fe2–Fe3 pairs at 3.08 Å and in all of the Fe1–Fe3 pairs at 3.09 Å. The spins form (100) layers 2.2 Å apart, two up and two down.", "This is the lowest state found from 15 collinear starts. The list's distances and energies, per Fe, are from rougher runs with fewer k-points, on the structure to which parallel spins first relaxed. With the two compared states relaxed and with the full k-points, this state lies 9.2 meV per Fe below parallel spins. The list leaves out further states, from −0.3 up.", "Parallel spins gain 5.2 meV per Fe by a distortion that changes the crystal's symmetry, to which an opposed order led, and the comparison allows for that.", "The electrons with a U may settle in several states, and this is the lowest that a search found in this cell. The orbitals with a U have less symmetry than the starting structure, and the atoms were free to follow. A run that starts from free atoms' orbitals, with high parallel spins, ends instead in a metal. Before DFT's relaxation, which may have begun from a structure that a learned potential had relaxed, that lies 6 meV per atom above the lowest state that a search of the orbitals finds."]}}